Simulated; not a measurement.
{"formula": "Rb4PuF10", "space_group": "C2/m", "property": "Bader charges", "method": {"name": "r²SCAN+U (U = 1 eV on Pu), with Bader's analysis of the density", "program": "our DFT code", "known_error": "In our tests on over 100 crystals, our DFT code's and VASP's mean charges of an element differed by 0.01 e in the median, and by about 0.3 e at most, in perchlorates, where our DFT code's match a calculation with all the electrons."}, "notes": ["Sites are numbered by element in the order of the structure's list, and are given only where an element's atoms differ by 0.05 e or more.", "A Bader charge is not an oxidation state: in a salt it's usually smaller, and in an alloy it also counts how the atoms share the space.", "Our own script averages the atoms' charges, and gives any maximum of the density on a bond between two like atoms of a non-metal or metalloid to those atoms.", "The values leave out spin–orbit coupling.", "The remaining notes are on the crystal's structure and ground state.", "With spin–orbit coupling a gap in r²SCAN+U is usually too narrow, so it needn't be nearer the real one than the gap without.", "r²SCAN+U can choose the wrong magnetic order, or give one to a crystal that really has none."], "caution": "The crystal's structure or ground state is in some doubt; see the notes after the results.", "structure": {"cell": {"a": 13.898, "b": 6.002, "c": 9.672, "beta": 132.94}, "sites": [["Rb", "4i", 0.2221, 0, 0.8377], ["Rb", "4i", 0.3902, 0, 0.5898], ["Pu", "2a", 0, 0, 0], ["F", "4h", 0, 0.1669, 0.5], ["F", "8j", 0.074, 0.2099, 0.9069], ["F", "8j", 0.1605, 0.2073, 0.2373]], "relaxed_in": "r²SCAN+U (U = 1 eV on Pu)", "starting_structure": "a calculated one from the Alexandria database"}, "values": {"mean_charges_e": {"Rb": 0.92, "Pu": 2.98, "F": -0.67}, "charges_of_unlike_sites_e": {"F1": -0.46, "F2": -0.71, "F3": -0.72}, "mean_basin_volumes_Å3": {"Rb": 25.5, "Pu": 13.9, "F": 15.9}}, "ground_state": {"method": "r²SCAN+U", "program": "our DFT code", "energy_above_hull_meV_per_atom": 21, "magnetic_order": "antiferromagnetic", "kind_of_order_is_decided_in_this_method": false}, "notes_on_the_results": {"notes": ["The basins leave out 7% of the cell, where the density is under 0.001 electrons per bohr³.", "The remaining notes are on the crystal's structure and ground state.", "The crystal's relaxation began in space group I4/m with 15 atoms in the primitive cell, and didn't keep that symmetry.", "The ground state's moments on plutonium are the spins alone, without the orbital moments that spin–orbit coupling brings. The real moments on plutonium, and their order, may be quite different, or they may vanish.", "The magnetic order is undecided, since the lowest states are too close to rank with confidence.", "The gap depends on the order: in r²SCAN+U and on the same k-points, another state, with a net moment of 4.0 μB per formula unit, has a gap that is 0.07 eV narrower.", "Against the structure on which the magnetic orders were first compared, the lowest one's relaxation strains the crystal by up to 3.2% and shifts atoms by up to 0.50 Å."]}, "run_times": {"this_property": ["Our DFT code, r²SCAN+U single point with Bader charges (30 atoms, 75 k-points, spin-polarised): 2.2 min on 16 vCPUs (Intel Xeon)."]}}